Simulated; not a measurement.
{"formula": "Ba4Zn6F19", "space_group": "I23", "property": "Bader charges", "method": {"name": "r²SCAN, with Bader's analysis of the density", "program": "our DFT code", "known_error": "In our tests on over 100 crystals, our DFT code's and VASP's mean charges of an element differed by 0.01 e in the median, and by about 0.3 e at most, in perchlorates, where our DFT code's match a calculation with all the electrons."}, "notes": ["Sites are numbered by element in the order of the structure's list, and are given only where an element's atoms differ by 0.05 e or more.", "A Bader charge is not an oxidation state: in a salt it's usually smaller, and in an alloy it also counts how the atoms share the space.", "Our own script averages the atoms' charges, and gives any maximum of the density on a bond between two like atoms of a non-metal or metalloid to those atoms.", "Electrons between the atoms, as in an electride, count as an atom's unless the density has a maximum there."], "caution": "The crystal's structure or ground state is in some doubt; see the notes after the results.", "structure": {"cell": {"a": 9.47}, "sites": [["Ba", "8c", 0.1659, 0.1659, 0.1659], ["Zn", "12e", 0.1609, 0.5, 0], ["F", "2a", 0, 0, 0], ["F", "12d", 0.3494, 0, 0], ["F", "24f", 0.0423, 0.2887, 0.6717]], "relaxed_in": "r²SCAN", "starting_structure": "a calculated one from the Alexandria database"}, "values": {"mean_charges_e": {"Ba": 1.74, "Zn": 1.44, "F": -0.82}, "charges_of_unlike_sites_e": {"F1": -0.87, "F2": -0.82, "F3": -0.81}, "mean_basin_volumes_Å3": {"Ba": 23.9, "Zn": 9.1, "F": 14.3}}, "ground_state": {"method": "r²SCAN", "program": "our DFT code", "energy_above_hull_meV_per_atom": 72, "magnetic_order": "none"}, "notes_on_the_results": {"notes": ["The remaining notes are on the crystal's structure and ground state.", "The ground state's Fermi level lies about 1.0 eV above a gap of about 5.2 eV, with 1 electron between them for every 29 atoms.", "In our runs, under 1% of the halogen-rich crystals that began from a measured structure were metals without moments. So the real crystal may distort, split its valences or take moments, and have a gap, though HSE06 seldom opened one in such a metal's own structure."]}, "run_times": {"this_property": ["Our DFT code, r²SCAN single point with Bader charges (29 atoms, 6×6×6 k-mesh): 23 s on 16 vCPUs (AMD EPYC)."]}}